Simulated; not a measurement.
{"film": "amorphous sp²-bonded BN", "gas": "He", "method": "Plane-wave PAW DFT in VASP 6.6.1, at Γ, in fixed periodic cells with one neutral molecule or atom of the gas. The learned potential PET-MAD-S 1.6, with D3, proposed the sites and paths, and chose the optimiser's steps. Any structure here was then relaxed on r²SCAN+rVV10's own forces, with a cutoff of 400 eV and VASP's standard PAW datasets for most non-metals. Those settings also gave the vibrations, and leave multiple bonds such as N₂'s about 1% too long. Energies are single points at those structures, with more accurate datasets and a cutoff of 600 eV, in r²SCAN+rVV10, rev-vdW-DF2, PBE0-D3(BJ) and r²SCAN. The last lacks long-range dispersion, and any of them may prefer another site or path than the first's. Spin is assumed to be absent. Energies have no zero-point or thermal term, unless they say so.", "cells": "The film is modelled by 5 periodic cells, with no surface, which were chosen from 12 for a low energy and a wide gap. Each was built from chosen groups, with no dangling bond, by Wooten, Winer and Weaire's bond switching on our own rough springs, at a chosen 2.1 g/cm³, so its chemistry is assumed, and a deposited film has more defects. The learned potential PET-MAD-S 1.6 then relaxed each, with or without a brief anneal, and kept whichever of 20 or more local disturbances lowered it, and r²SCAN+rVV10 relaxed it to zero stress. This case tried 5 of them, with their atoms relaxed again in VASP.", "check_against_measurements": "This case has no verdict of its own. r²SCAN+rVV10's medians, with zero-point energy, were compared with measurements by marks that were set beforehand. Plain, melt-quenched amorphous SiO₂ passes, against silica glass. For He, Ne, H₂, O₂, Ar and N₂ the barriers to diffusion are off by 0.11 eV (14%) on average, and the permeabilities, at 200 to 1,000 °C, by a factor of 5. With Kr too, the permeabilities' activation energies are off by 0.16 eV (19%). Ar's barriers are too high, and O₂'s and N₂'s too low. SiO₂ of ordinary density that was built by bond switching is too open: its permeabilities are about 30 times too high, and their activation energies just miss their mark of 25%. A looser set of four barriers to diffusion, whose real films may differ from these cells, is off by 44%, and misses its mark of 35%. He's in amorphous ZrSiO₄ is within 1%, and water's is too low by under 10% in SiO₂ and by about a quarter in porous SiCOH, but H₂'s in hydrogenated carbon is six times too high. Against membranes that probably have pores or defects, with no mark, the activation energies of He and H₂ in SiC:H are six to eight times too high, and in the most methylated SiCOH, He's is about 20% too high and CO₂'s a third of the measured one. So a deposited film may pass a gas far more easily than these cells do.", "known_errors": "These are of the barrier to permeation in r²SCAN+rVV10, with percentages of the values' mean size. A case's cells scatter by 0.42 eV (37%) on average, as a standard deviation, so a median of five is itself rough. In cells of 22 films, nearly all of light elements, eight k-points or single points in a second code (our DFT code) each moved it by under 0.01 eV (under 1%) on average. Relaxing at the final settings moved it by 0.02 eV (1%), mostly through one cell that fell by a fifth. In the learned potential, eight copies of the cell with one molecule lowered it by 0.04 eV (3%) on average, and by up to 0.12 eV, in the 20 that converged. A harder search from another seed gave the same value, to 0.03 eV, in 24 of 28 cells, a lower one in two, a higher one in one, and no path in one. ", "film_alone": {"atoms_in_a_cell": {"B": 66, "N": 66}, "density_g_per_cm3": 2.12, "median_gap_at_Γ_eV": {"r²SCAN+rVV10": 2.46, "rev-vdW-DF2": 1.95, "PBE0-D3(BJ)": 4.1, "r²SCAN": 2.49}}, "definitions": "A cell's path is the lowest that was found on which the gas can go on without end, in any one direction, through the periodic film. A window is a narrow place between two voids, and a top is a maximum of the energy along a path. The barrier to permeation is the highest top's energy minus the free gas's, and is negative where the whole path lies below that. The barrier to diffusion is that top's energy minus the cell's lowest site's, for a gas that has come to equilibrium among the sites. The gas has to stay whole, with no new covalent bond, though it may bind to a metal's ion, and H₂O, NH₃, HF and H₂ to any cation. Nothing here includes pinholes, cracks, grain boundaries, pores wider than a cell or transport after a reaction, any of which can carry far more in a real film. The potential searched the windows, dropping any hop in which the gas reacts, and it alone shows that a path joins up. DFT converged those of its tops that could be the highest, and their rivals, and then relaxed to both sides of the highest. A ring is a loop of the film's bonds at that top. The gas is followed in straight lines from the top to the minima on both sides, and may cross the smallest ring well before or after the top, which counts only if that ring is still whole. A larger ring is also named if one was found around the gas at the top. A top's lowest vibration is taken for the one along the path, and is left out. The gas's vibrations are harmonic, with the film held. One whose force constant is negative or under 0.05 eV/Å² is listed as soft, and is raised to that wherever it's used. The film's strain energy is that of its atoms as they stand, with the gas taken away, minus the relaxed film's. Two of the film's atoms count as bonded up to 0.33 Å beyond their covalent radii's sum, but not a metal to a metal, Si or Ge, nor two cations that only share an edge. A bond is listed as broken or made only if their distance also changes by more than 0.5 Å.", "cells_with_a_value": 5, "median_barrier_to_permeation_eV": {"r²SCAN+rVV10": 1.04, "rev-vdW-DF2": 0.92, "PBE0-D3(BJ)": 1.01, "r²SCAN": 1.1}, "methods_with_dispersion_agree_on_that": {"on_the_sign": true, "spread_eV": 0.12, "as_a_percent_of_r²SCAN+rVV10's": 12}, "median_barrier_to_diffusion_eV": {"r²SCAN+rVV10": 1.1, "rev-vdW-DF2": 0.99, "PBE0-D3(BJ)": 1.07, "r²SCAN": 1.11}, "r²SCAN+rVV10's_medians_with_the_gas's_zero-point_energy_eV": {"permeation": 1.11, "diffusion": 1.15}, "rough_permeability": {"about": "By transition-state theory at each cell's highest top alone: (kT/h) × (q_top/q_gas) × exp(−E/kT) × L²/(3V) ÷ RT. E is the barrier to permeation with no zero-point energy, L the path's repeat and V the cell's volume. q_top is the partition function of the gas's vibrations there, less the lowest, and q_gas the free ideal gas's in a unit volume, both from the bottoms of their wells. Every method takes r²SCAN+rVV10's vibrations. For a dilute gas, the flux through a film is this times the difference in pressure, divided by the thickness. It leaves out other paths and tops, tunnelling, the film's own motion and any change in the film on heating. It's therefore uncertain by a power of ten at best, and by many where the barrier is high, the film is cold or the cells differ.", "median_log10_of_mol_per_m_s_Pa": {"25 °C": {"r²SCAN+rVV10": -31.6, "rev-vdW-DF2": -29.5, "PBE0-D3(BJ)": -31.3, "r²SCAN": -32.8}, "200 °C": {"r²SCAN+rVV10": -24.9, "rev-vdW-DF2": -23.5, "PBE0-D3(BJ)": -24.7, "r²SCAN": -25.6}, "400 °C": {"r²SCAN+rVV10": -21.4, "rev-vdW-DF2": -20.5, "PBE0-D3(BJ)": -21.3, "r²SCAN": -22.0}}, "r²SCAN+rVV10's_in_each_cell": {"25 °C": [-31.6, -20.3, -41.8, -32.0, -19.2], "200 °C": [-24.9, -17.6, -31.4, -25.1, -16.9], "400 °C": [-21.4, -16.3, -26.1, -21.7, -15.7]}}, "by_cell": {"cell 1": {"search": "The potential tried 65 windows and relaxed 21 hops among 21 sites, in 14,290 force calls. The path repeats after 11.0 Å. DFT was run at 2 of its 5 tops, and at 3 of rival paths.", "highest_top": {"energy_above_the_free_gas_eV": {"r²SCAN+rVV10": 1.04, "rev-vdW-DF2": 0.92, "PBE0-D3(BJ)": 1.03, "r²SCAN": 1.11}, "r²SCAN+rVV10": {"it_is": "a converged saddle", "zero-point_energy_above_the_free_gas's_eV": 0.06, "gas's_wavenumbers_per_cm": [350, 680], "nearest_contacts_Å": "He···N 2.19, He···N 2.25, He···N 2.28, He···B 2.36, He···B 2.49, He···B 2.50", "gas's_Bader_charge": -0.04, "from_its_centre_to_the_untouched_film's_nearest_atom_Å": 1.7, "film's_largest_move_Å": "N 0.50", "film's_strain_energy_eV": 0.45, "film's_bonds_changed": "none", "film's_atoms_within_4_Å_of_that_centre": "N -0.42 1.98 0.83; N 0.36 -1.61 -1.53; N 0.45 -2.05 0.89; B -1.20 2.00 -0.36; B -0.81 1.19 2.03; B 0.01 -0.55 -2.43; B -0.13 -2.50 -0.48; N 0.81 0.70 -2.40; B 1.78 -1.67 -1.37; N 0.17 0.50 2.82; B 1.93 -1.95 0.93; N -2.51 1.48 -0.15; B 0.79 2.66 0.91; N -0.82 2.57 -1.72; B 2.21 0.52 -2.27; B -0.13 1.79 -2.77; B 1.46 1.22 2.71; B -0.11 -2.65 2.08; N -2.22 1.20 2.33; N 2.44 -2.40 -0.34; B -3.06 1.19 1.16; N 1.41 3.26 -0.26; N 2.68 -0.88 -2.24; N 3.19 1.73 0.36; N -0.87 -0.52 -3.55; N 1.37 2.64 2.31; B 0.06 -0.64 3.75; N -0.78 -3.79 -0.64; N 2.78 0.71 2.67; N 2.97 -1.74 1.98"}}, "barrier_to_diffusion_eV": {"r²SCAN+rVV10": 1.1, "rev-vdW-DF2": 0.99, "PBE0-D3(BJ)": 1.08, "r²SCAN": 1.12}, "the_step_across_that_top_in_r²SCAN+rVV10": {"gas's_move_Å": 5.1, "film's_largest_move_Å": 0.1, "smallest_ring_found_that_the_gas_passes_through": "B₇N₇", "top_above_the_minima_on_its_two_sides,_at_the_relaxations'_settings_eV": [0.54, 1.06]}}, "cell 2": {"search": "The potential tried 72 windows and relaxed 15 hops among 19 sites, in 6,837 force calls. The path repeats after 11.0 Å. DFT was run at 3 of its 5 tops, and at 4 of rival paths.", "highest_top": {"energy_above_the_free_gas_eV": {"r²SCAN+rVV10": 0.39, "rev-vdW-DF2": 0.44, "PBE0-D3(BJ)": 0.37, "r²SCAN": 0.44}, "r²SCAN+rVV10": {"it_is": "a converged saddle", "zero-point_energy_above_the_free_gas's_eV": 0.05, "gas's_wavenumbers_per_cm": [250, 550], "nearest_contacts_Å": "He···B 2.17, He···B 2.40, He···N 2.41, He···N 2.49, He···N 2.54, He···N 2.57", "gas's_Bader_charge": -0.03, "from_its_centre_to_the_untouched_film's_nearest_atom_Å": 2.03, "film's_largest_move_Å": "N 0.17", "film's_strain_energy_eV": 0.08, "film's_bonds_changed": "none", "film's_atoms_within_4_Å_of_that_centre": "B -0.41 -0.56 2.06; B 1.20 0.39 -2.04; N -0.22 0.45 -2.35; N -1.61 0.20 1.89; N 0.81 0.23 2.40; N 1.81 -0.85 -1.61; B 1.88 -0.56 1.85; N 2.67 -0.20 0.70; N -0.32 -2.01 1.93; B -0.87 1.71 -2.04; B 2.85 -0.37 -0.69; N 0.15 -2.87 -1.19; B 1.26 -2.17 -1.86; N 2.04 1.58 -1.98; B -1.36 1.46 2.65; B -0.81 -0.57 -3.20; B -2.90 -0.41 1.80; N -2.29 1.91 -1.75; N -1.53 -1.72 -2.67; B -1.14 -2.82 -1.83; N -0.04 2.88 -2.19; B -1.62 -2.69 1.81; B 0.93 -2.63 2.48; B -3.25 0.78 -1.84; N 2.10 -1.84 2.60; B 0.58 0.92 3.66; N -1.43 2.84 2.24; B 1.37 2.80 -2.37"}}, "barrier_to_diffusion_eV": {"r²SCAN+rVV10": 0.41, "rev-vdW-DF2": 0.46, "PBE0-D3(BJ)": 0.38, "r²SCAN": 0.41}, "the_step_across_that_top_in_r²SCAN+rVV10": {"gas's_move_Å": 6.0, "film's_largest_move_Å": 0.1, "smallest_ring_found_that_the_gas_passes_through": "B₈N₈", "top_above_the_minima_on_its_two_sides,_at_the_relaxations'_settings_eV": [0.21, 0.42]}}, "cell 3": {"search": "The potential tried 72 windows and relaxed 16 hops among 19 sites, in 7,816 force calls. The path repeats after 10.9 Å. DFT was run at 1 of its 6 tops, and at 1 of rival paths.", "highest_top": {"energy_above_the_free_gas_eV": {"r²SCAN+rVV10": 1.61, "rev-vdW-DF2": 1.65, "PBE0-D3(BJ)": 1.58, "r²SCAN": 1.66}, "r²SCAN+rVV10": {"it_is": "a converged saddle", "zero-point_energy_above_the_free_gas's_eV": 0.1, "gas's_wavenumbers_per_cm": [620, 950], "nearest_contacts_Å": "He···N 2.02, He···B 2.04, He···N 2.05, He···N 2.10, He···B 2.12, He···B 2.14", "gas's_Bader_charge": -0.05, "from_its_centre_to_the_untouched_film's_nearest_atom_Å": 1.81, "film's_largest_move_Å": "N 0.22", "film's_strain_energy_eV": 0.31, "film's_bonds_changed": "none", "film's_atoms_within_4_Å_of_that_centre": "N 1.40 -0.71 1.27; B 0.56 0.31 1.94; N -1.94 0.56 -0.35; N -0.13 0.32 -2.07; B 1.86 -1.02 -0.15; B -1.43 -0.12 -1.59; B -1.95 0.05 1.04; N -0.90 0.26 2.06; B 0.05 1.74 -1.60; N 2.39 0.12 -0.81; B 2.16 1.46 -0.21; N 1.12 2.30 -0.79; B 0.74 -0.06 -3.16; N 2.00 -2.48 -0.64; N 1.29 1.28 2.78; B 2.55 -1.06 2.02; B -3.18 0.95 -0.96; N -0.97 2.61 -2.09; N -2.39 -1.05 -2.32; N -3.16 -0.66 1.37; N 2.93 1.89 0.96; B 2.99 0.27 -2.13; B -1.38 0.11 3.45; B 2.43 2.00 2.30; N 2.13 0.32 -3.27; B 1.10 3.76 -0.62"}}, "barrier_to_diffusion_eV": {"r²SCAN+rVV10": 1.66, "rev-vdW-DF2": 1.71, "PBE0-D3(BJ)": 1.63, "r²SCAN": 1.66}, "the_step_across_that_top_in_r²SCAN+rVV10": {"gas's_move_Å": 5.2, "film's_largest_move_Å": 0.1, "smallest_ring_found_that_the_gas_passes_through": "B₆N₆", "top_above_the_minima_on_its_two_sides,_at_the_relaxations'_settings_eV": [1.33, 1.61]}}, "cell 4": {"search": "The potential tried 72 windows and relaxed 13 hops among 30 sites, in 6,641 force calls. The path repeats after 10.7 Å. DFT was run at 1 of its 3 tops, and at 0 of rival paths.", "highest_top": {"energy_above_the_free_gas_eV": {"r²SCAN+rVV10": 1.05, "rev-vdW-DF2": 1.08, "PBE0-D3(BJ)": 1.01, "r²SCAN": 1.1}, "r²SCAN+rVV10": {"it_is": "a converged saddle", "zero-point_energy_above_the_free_gas's_eV": 0.07, "gas's_wavenumbers_per_cm": [450, 740], "nearest_contacts_Å": "He···N 2.16, He···B 2.20, He···B 2.21, He···N 2.29, He···N 2.30, He···N 2.32", "gas's_Bader_charge": -0.05, "from_its_centre_to_the_untouched_film's_nearest_atom_Å": 2.01, "film's_largest_move_Å": "N 0.19", "film's_strain_energy_eV": 0.2, "film's_bonds_changed": "none", "film's_atoms_within_4_Å_of_that_centre": "N 0.65 0.78 -1.91; B -1.09 0.00 1.91; B -2.05 -0.76 -0.27; N 1.95 1.16 0.32; N -0.27 -1.21 1.94; N -2.12 0.05 0.92; B 1.88 0.84 -1.12; N -1.32 -2.00 -0.21; B -0.48 -2.25 0.96; B 0.45 -0.53 -2.56; B 2.36 0.14 1.25; B -1.88 0.17 -2.48; N -0.94 1.23 2.73; N -2.77 -0.28 -1.45; N 1.73 -0.03 2.63; B -0.12 1.70 -2.74; N -0.89 -0.79 -3.01; B 0.85 -1.20 2.89; B 1.96 2.48 0.96; B 0.39 1.88 2.87; N 2.97 0.22 -1.76; N 1.47 -1.52 -2.77; B -3.21 0.94 1.12; N 0.93 2.85 1.88; B 2.95 -2.03 0.36; N -1.58 1.59 -2.83; N 3.49 -0.76 0.90; B 2.79 -1.28 -2.06; N 0.06 -3.62 1.04; B -2.07 -3.16 -0.65"}}, "barrier_to_diffusion_eV": {"r²SCAN+rVV10": 1.11, "rev-vdW-DF2": 1.15, "PBE0-D3(BJ)": 1.07, "r²SCAN": 1.11}, "the_step_across_that_top_in_r²SCAN+rVV10": {"gas's_move_Å": 7.5, "film's_largest_move_Å": 0.1, "smallest_ring_found_that_the_gas_passes_through": "B₇N₇", "top_above_the_minima_on_its_two_sides,_at_the_relaxations'_settings_eV": [1.12, 0.56]}}, "cell 5": {"search": "The potential tried 71 windows and relaxed 10 hops among 19 sites, in 5,322 force calls. The path repeats after 11.2 Å. DFT was run at 1 of its 3 tops, and at 0 of rival paths.", "highest_top": {"energy_above_the_free_gas_eV": {"r²SCAN+rVV10": 0.34, "rev-vdW-DF2": 0.35, "PBE0-D3(BJ)": 0.3, "r²SCAN": 0.39}, "r²SCAN+rVV10": {"it_is": "a converged saddle", "zero-point_energy_above_the_free_gas's_eV": 0.04, "gas's_wavenumbers_per_cm": [190, 510], "nearest_contacts_Å": "He···N 2.30, He···N 2.32, He···N 2.65, He···B 2.87, He···B 2.89, He···B 2.90", "gas's_Bader_charge": -0.03, "from_its_centre_to_the_untouched_film's_nearest_atom_Å": 2.19, "film's_largest_move_Å": "N 0.13", "film's_strain_energy_eV": 0.06, "film's_bonds_changed": "none", "film's_atoms_within_4_Å_of_that_centre": "N 2.18 0.40 -0.63; N -1.85 -0.53 1.30; N -1.22 0.79 -2.21; B 1.96 0.75 -1.96; B -1.13 -1.21 2.36; B -2.46 0.63 -1.41; B -2.55 -1.35 0.34; N 0.12 -0.72 2.87; N -2.81 -0.78 -0.97; B -2.26 0.53 2.13; B 2.74 1.61 -0.11; N 2.30 -2.16 -0.84; B 3.00 -0.85 -1.01; B -0.22 1.86 -2.72; N 1.22 1.92 -2.41; N -1.27 1.37 2.77; B -0.06 0.68 3.31; B -1.30 -0.21 -3.27; N 2.15 2.92 -0.27; B 1.23 -1.62 3.18; B 2.57 -2.77 0.43; B -2.70 -1.83 -1.97; N -2.56 -2.79 0.66; B 1.66 3.17 -1.62; N 2.95 -0.34 -2.64"}}, "barrier_to_diffusion_eV": {"r²SCAN+rVV10": 0.38, "rev-vdW-DF2": 0.38, "PBE0-D3(BJ)": 0.34, "r²SCAN": 0.37}, "the_step_across_that_top_in_r²SCAN+rVV10": {"gas's_move_Å": 4.6, "film's_largest_move_Å": 0.1, "smallest_ring_found_that_the_gas_passes_through": "B₈N₈", "larger_ring_found_around_the_gas_at_the_top": "B₉N₉", "top_above_the_minima_on_its_two_sides,_at_the_relaxations'_settings_eV": [0.32, 0.31]}}}, "run_times": ["r²SCAN+rVV10 relaxation and vibrations of the free gas, in VASP (1 atoms): 45 s on 16 vCPUs (AMD EPYC).", "single points in r²SCAN+rVV10, then rev-vdW-DF2, then r²SCAN, then PBE0-D3(BJ), in VASP, 16 runs (1 to 133 atoms): 185 to 1,982 s each on 16 vCPUs (AMD EPYC, Intel Xeon).", "r²SCAN+rVV10 relaxation of the film alone, in VASP, 6 runs (132 atoms): 158 to 346 s each on 16 vCPUs (AMD EPYC, Intel Xeon).", "the search for sites and paths with the learned potential PET-MAD-S 1.6, 5 runs (133 atoms): 1,432 to 3,433 s each on 16 vCPUs (AMD EPYC).", "r²SCAN+rVV10 relaxation of the gas at a site, in VASP, 20 runs (133 atoms): 138 to 690 s each on 16 vCPUs (AMD EPYC, Intel Xeon).", "r²SCAN+rVV10 search for the saddle at a top, in VASP, 16 runs (133 atoms): 264 to 892 s each on 16 vCPUs (AMD EPYC, Intel Xeon).", "r²SCAN+rVV10 relaxations from both sides of the highest top, in VASP, 5 runs (133 atoms): 793 to 2,325 s each on 16 vCPUs (AMD EPYC).", "single points in r²SCAN+rVV10, in VASP, 10 runs (132 atoms): 160 to 324 s each on 16 vCPUs (AMD EPYC, Intel Xeon).", "r²SCAN+rVV10 vibrations of the gas in the held film, in VASP, 10 runs (133 atoms): 242 to 514 s each on 16 vCPUs (AMD EPYC, Intel Xeon)."]}